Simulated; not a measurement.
{"formula": "HfRhBi", "space_group": "F-43m", "property": "refractive index and optical absorption", "method": {"name": "r²SCAN by independent particles, moved to HSE06's gap, without excitons, local fields, phonons or spin–orbit coupling", "program": "dft", "known_error": "In our tests on 54 crystals with direct gaps over 1.2 eV, it missed the refractive index measured below the gap by 3% on average, while Abbe numbers were about a quarter too high, and absorption near the edge was often only half the measured."}, "notes": ["The onsets share the error of HSE06's gap. In our tests on 13 compounds of Ru, Rh or Os without moments, to which it gave under 2.3 eV, HSE06's gap was always wider than the measured one, by 0.35 eV on average.", "The remaining notes are on the crystal's structure and ground state.", "The ground state's two gaps alone don't show whether spin–orbit coupling has inverted the bands.", "Without spin–orbit coupling, the gap in r²SCAN of a compound of Pb, Bi or Po can be far wider than the real one, as it is in PbTe and Bi₂Te₃."], "caution": "Some of these results are doubtful; see the notes after them.", "values": {"refractive_index_at_long_wavelengths": 4.17, "electronic_permittivity": 17.4, "refractive_index_at_589_nm": 4.69, "abbe_number": null, "onset_of_direct_absorption_at_1_per_μm_eV": 0.79, "onset_above_band_gap_eV": 0.04, "onset_of_direct_absorption_at_10_per_μm_eV": 1.78, "direct_absorption_at_589_nm_per_μm": 14, "efficiency_of_an_ideal_solar_cell_0.5_μm_thick_by_direct_absorption_percent": 23.6}, "structure": {"cell": {"a": 6.379}, "sites": [["Hf", "4a", 0, 0, 0], ["Rh", "4c", 0.25, 0.25, 0.25], ["Bi", "4b", 0.5, 0.5, 0.5]], "relaxed_in": "r²SCAN", "starting_structure": "a calculated one, made by putting other elements into a structure from the Materials Project or the Crystallography Open Database and relaxing it with the learned potential PET-OMat"}, "ground_state": {"method": "r²SCAN", "program": "dft", "energy_above_hull_meV_per_atom": 0, "magnetic_order": "none"}, "notes_on_the_results": {"notes": ["Every transition is moved up by 0.22 eV, which makes the least direct gap 0.75 eV, as in HSE06. That is also its band gap.", "The transition across r²SCAN's least direct gap, at Γ, is allowed: its Kane energy 2|p|²/m is 3.13 eV, as a mean over polarisations. That is summed over the 3 transitions within about 0.03 eV of the lowest.", "Up to 8 eV, the mean ε₂, smoothed, has peaks of 29 at 2.9 eV, 25 at 3.6 eV and 18 at 5.0 eV.", "Light of 589 nm lies above the direct gap, so the index there is the real part of a complex one, which we haven't tested and which can change fast with the wavelength. The index rises by 0.9670 from 656 to 486 nm, for an Abbe number of 3.8, which doesn't count, since the crystal absorbs at or near those wavelengths.", "Sunlight (AM1.5G) offers 58.0 mA/cm² above the band gap of 0.75 eV, of which a film 500 nm thick on a mirror, with no reflection at its front, absorbs 55.2. With only the radiative loss of a perfect absorber with that gap, a film's efficiency would be 23.6%.", "Spin–orbit coupling may invert these bands, which would make this spectrum's edge false."]}, "run_times": {"this_property": ["HSE06 single point (3 atoms, 6×6×6 k-mesh): 7 s on 16 vCPUs (AMD EPYC).", "r²SCAN single point with independent-particle optics, 2 runs (3 atoms, 8×8×8 k-mesh): 5 s (1 k-point for the optics, 16 empty bands) and 20 s (24 empty bands) on 4 vCPUs (AMD EPYC).", "Together these used 3.5 vCPU-minutes."]}}